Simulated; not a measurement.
{"material": "amorphous Si₀.₈Al₀.₂O₁.₉ on 4H-SiC", "family": "amorphous insulators on GaN and silicon carbide", "design": {"channel": "4H-SiC", "host": "Si", "guest": "Al", "share": 0.2, "nitrogen": 0}, "what": "one cell of amorphous Si₀.₈Al₀.₂O₁.₉", "formula": "Al8O76Si32", "method": "Quenched from the melt with the learned potential PET-MAD, which also gave the vibrations, and relaxed with its cell in r²SCAN (our DFT code). The gap with vibrations is from one snapshot, so its difference from the gap at rest is noisy. A gap is at Γ. It passes over one filled level for every 20 anions, and up to as many empty ones that are spread over fewer than ten atoms. The optical permittivity is from r²SCAN in VASP.", "check_against_measurements": {"summary": "Barriers for holes were compared with 18 photoemission values from three groups, mostly of simple oxides on GaN. A change of insulator within one group's values was 0.63 eV off, against 1.03 eV for predicting no change, but among the metal oxides alone it was hardly better than predicting no change. Barriers for electrons failed the same check (1.6 eV off, no better than no change), and oxynitrides, the interface's own dipole and the other properties are unchecked.", "properties": {"barrier for holes": {"bar": "missed, with an error in a change of 0.63 eV, where 0.5 was allowed and predicting no change gives 1.03", "least_change_taken_as_resolved": "0.65 eV"}}, "failed": {"barrier for electrons": "an error in a change of 1.63 eV, against a bar of 0.50 and 1.60 for predicting no change"}}, "known_limit": "Against 12 measured cases on GaN and SiC, ten of this method's conduction edges were within about 0.8 eV, as often high as low. MgO's was about 3 eV too low, and that of an oxide of Al and Ti 1.5 eV too high. So a change in the barrier for electrons between insulators was no better than predicting none.", "caveats": ["By our own rule, a cell is partly crystallised if its cations' strongest Bragg peak is over half a perfect crystal's. Glassy ones have 0.15 to 0.4 of it, and some lie between.", "The hybrid's gaps of these glasses can miss those of real films by about 2 eV either way. Silica's is 9.9 eV against a measured 8.9 (Afanas'ev and Stesmans, 2000), and MgO's barriers on GaN are 2.3 eV for holes and 0.1 for electrons, against a measured 1.2 and 2.8 (Supardan and colleagues, 2019)."], "quench_ps": 13.8, "partly_crystallised": false, "density_g_cm3": 2.086, "optical_permittivity_zz": 2.077, "gap_ev": {"r2scan": 5.03, "hse06": 6.123, "dielectric_dependent_pbe0": 9.3, "dielectric_dependent_pbe0_with_vibrations": 8.807}, "cations": {"Al": {"anions_around": 4.125, "median_bond_angstrom": 1.761}, "Si": {"anions_around": 4.031, "median_bond_angstrom": 1.617}}, "largest_force_left_ev_angstrom": 0.042, "structure_from_learned_potential": {"lattice_angstrom": [[12.317, 0.0, 0.0], [0.0, 12.317, 0.0], [0.0, 0.0, 12.317]], "sites_fractional": [["O", 0.2243, 0.6996, 0.5928], ["Al", 0.4174, 0.7641, 0.8342], ["O", 0.639, 0.5693, 0.6662], ["O", 0.6449, 0.0888, 0.5213], ["Si", 0.1571, 0.33, 0.8849], ["O", 0.7997, 0.9877, 0.9415], ["Si", 0.945, 0.731, 0.9961], ["O", 0.9992, 0.8982, 0.5361], ["Si", 0.5057, 0.5912, 0.9723], ["O", 0.3218, 0.2834, 0.6277], ["O", 0.0912, 0.8155, 0.7077], ["Si", 0.723, 0.6668, 0.9123], ["O", 0.3291, 0.2255, 0.1737], ["Si", 0.4731, 0.7373, 0.3448], ["O", 0.9286, 0.4068, 0.8005], ["O", 0.5798, 0.7852, 0.4023], ["Si", 0.1566, 0.4539, 0.4455], ["Si", 0.4345, 0.3442, 0.5936], ["O", 0.741, 0.2332, 0.6496], ["Si", 0.1724, 0.8265, 0.2655], ["O", 0.9064, 0.3197, 0.5357], ["O", 0.5826, 0.051, 0.9646], ["O", 0.3777, 0.7135, 0.4352], ["O", 0.1368, 0.4596, 0.8901], ["O", 0.4804, 0.5305, 0.0867], ["Si", 0.756, 0.0429, 0.465], ["O", 0.2063, 0.576, 0.4199], ["O", 0.0602, 0.1724, 0.3366], ["Si", 0.2542, 0.6889, 0.4673], ["O", 0.6871, 0.2798, 0.4569], ["O", 0.6391, 0.7875, 0.6056], ["Si", 0.9072, 0.4256, 0.4587], ["O", 0.4944, 0.684, 0.737], ["O", 0.1362, 0.2205, 0.5469], ["O", 0.5291, 0.5044, 0.8776], ["O", 0.301, 0.5824, 0.193], ["O", 0.2064, 0.3557, 0.3784], ["Si", 0.681, 0.8004, 0.4828], ["Si", 0.3871, 0.9291, 0.1931], ["O", 0.9533, 0.4427, 0.0392], ["O", 0.442, 0.3844, 0.4683], ["Si", 0.6226, 0.6952, 0.6957], ["Si", 0.0273, 0.4273, 0.1431], ["O", 0.4073, 0.6714, 0.9411], ["Al", 0.2268, 0.2791, 0.1001], ["Al", 0.1727, 0.2161, 0.4079], ["Si", 0.7864, 0.1322, 0.2246], ["O", 0.9933, 0.62, 0.9224], ["O", 0.0525, 0.5486, 0.2052], ["O", 0.8962, 0.8891, 0.74], ["O", 0.1359, 0.3102, 0.7453], ["Al", 0.0362, 0.8324, 0.4221], ["O", 0.619, 0.6612, 0.9898], ["O", 0.968, 0.7007, 0.391], ["Si", 0.9909, 0.2948, 0.7855], ["Al", 0.0039, 0.6862, 0.2424], ["O", 0.7493, 0.912, 0.4741], ["O", 0.1734, 0.6208, 0.0236], ["O", 0.9363, 0.7092, 0.1231], ["O", 0.8571, 0.1031, 0.5295], ["Al", 0.9053, 0.4893, 0.9147], ["Si", 0.1273, 0.5884, 0.9059], ["O", 0.1084, 0.2079, 0.1242], ["Si", 0.1947, 0.3094, 0.6189], ["Si", 0.2002, 0.7442, 0.7168], ["O", 0.4105, 0.4263, 0.2614], ["O", 0.9245, 0.7206, 0.6045], ["O", 0.6978, 0.7274, 0.7983], ["O", 0.164, 0.4259, 0.1207], ["O", 0.2544, 0.9065, 0.2098], ["O", 0.4927, 0.6253, 0.2804], ["O", 0.4351, 0.8275, 0.2596], ["O", 0.5302, 0.2543, 0.6106], ["Si", 0.4838, 0.3595, 0.346], ["Si", 0.8625, 0.2138, 0.6016], ["O", 0.2852, 0.1413, 0.3719], ["O", 0.1479, 0.7087, 0.2103], ["O", 0.7706, 0.066, 0.3374], ["O", 0.3013, 0.8041, 0.7659], ["O", 0.9119, 0.1396, 0.1891], ["Si", 0.5233, 0.9309, 0.9844], ["O", 0.8204, 0.4132, 0.3609], ["Si", 0.9746, 0.8365, 0.651], ["Al", 0.8765, 0.89, 0.8797], ["O", 0.171, 0.6429, 0.7983], ["Si", 0.0197, 0.2079, 0.2195], ["O", 0.9838, 0.3386, 0.2247], ["Si", 0.8809, 0.6619, 0.4962], ["O", 0.4187, 0.9258, 0.067], ["O", 0.0467, 0.8647, 0.2834], ["O", 0.1726, 0.433, 0.5761], ["O", 0.8206, 0.754, 0.9497], ["Si", 0.1813, 0.5742, 0.1469], ["O", 0.4917, 0.8748, 0.8734], ["O", 0.7379, 0.2532, 0.2455], ["Si", 0.3732, 0.1612, 0.2784], ["O", 0.9954, 0.8403, 0.949], ["O", 0.9424, 0.2048, 0.7075], ["O", 0.7829, 0.5519, 0.9078], ["O", 0.4392, 0.4467, 0.6706], ["Si", 0.6963, 0.0038, 0.0199], ["O", 0.0427, 0.2629, 0.9027], ["O", 0.7665, 0.7049, 0.4527], ["Al", 0.522, 0.5295, 0.7409], ["O", 0.4774, 0.2307, 0.3244], ["O", 0.0273, 0.4573, 0.4178], ["Si", 0.6433, 0.2147, 0.5621], ["O", 0.2521, 0.29, 0.9586], ["O", 0.4212, 0.0422, 0.245], ["O", 0.1853, 0.7935, 0.4026], ["Si", 0.4261, 0.5413, 0.2036], ["O", 0.6056, 0.406, 0.3196], ["O", 0.8735, 0.5359, 0.5224], ["Si", 0.7141, 0.3373, 0.3425], ["O", 0.7246, 0.0721, 0.1279], ["O", 0.6352, 0.8867, 0.0481]]}, "structure_after_r2scan": {"lattice_angstrom": [[12.504, -0.336, 0.391], [-0.336, 12.228, -0.084], [0.391, -0.084, 12.156]], "sites_fractional": [["O", 0.236, 0.7034, 0.5922], ["Al", 0.4222, 0.7501, 0.8389], ["O", 0.6404, 0.5587, 0.6612], ["O", 0.633, 0.0775, 0.5265], ["Si", 0.1383, 0.3253, 0.8777], ["O", 0.8204, 0.997, 0.9463], ["Si", 0.9441, 0.7305, 0.0008], ["O", 0.0225, 0.9072, 0.5407], ["Si", 0.5082, 0.5825, 0.9762], ["O", 0.3056, 0.2739, 0.6298], ["O", 0.1068, 0.82, 0.7094], ["Si", 0.7264, 0.6633, 0.9156], ["O", 0.3243, 0.2545, 0.1546], ["Si", 0.4821, 0.7621, 0.3373], ["O", 0.9166, 0.399, 0.8079], ["O", 0.5928, 0.7697, 0.3985], ["Si", 0.1549, 0.4544, 0.4425], ["Si", 0.4259, 0.3287, 0.6039], ["O", 0.7219, 0.2279, 0.6548], ["Si", 0.1855, 0.8224, 0.2633], ["O", 0.8965, 0.3226, 0.5479], ["O", 0.6023, 0.043, 0.9519], ["O", 0.3826, 0.7248, 0.4255], ["O", 0.1199, 0.4551, 0.8863], ["O", 0.4777, 0.5169, 0.0902], ["Si", 0.7448, 0.0406, 0.4639], ["O", 0.2105, 0.5777, 0.4179], ["O", 0.0521, 0.1647, 0.3311], ["Si", 0.2605, 0.6925, 0.4633], ["O", 0.6724, 0.2746, 0.4614], ["O", 0.6398, 0.7797, 0.6082], ["Si", 0.9049, 0.4284, 0.4701], ["O", 0.4995, 0.668, 0.7422], ["O", 0.1276, 0.2164, 0.5364], ["O", 0.5366, 0.4955, 0.8808], ["O", 0.2938, 0.5698, 0.1867], ["O", 0.1971, 0.3586, 0.3649], ["Si", 0.6861, 0.7923, 0.4827], ["Si", 0.4062, 0.9438, 0.1935], ["O", 0.9411, 0.4378, 0.0477], ["O", 0.4457, 0.3748, 0.4803], ["Si", 0.6278, 0.6843, 0.6979], ["Si", 0.018, 0.4253, 0.1446], ["O", 0.4117, 0.6584, 0.9488], ["Al", 0.2176, 0.2857, 0.0851], ["Al", 0.1639, 0.217, 0.394], ["Si", 0.7789, 0.1365, 0.2238], ["O", 0.9902, 0.6173, 0.9291], ["O", 0.0476, 0.5484, 0.2047], ["O", 0.9168, 0.8957, 0.7483], ["O", 0.1157, 0.3046, 0.7388], ["Al", 0.0489, 0.8347, 0.4247], ["O", 0.6185, 0.6598, 0.9943], ["O", 0.9748, 0.7029, 0.3938], ["Si", 0.9732, 0.2868, 0.7884], ["Al", 0.0079, 0.6888, 0.2423], ["O", 0.7498, 0.9097, 0.4711], ["O", 0.1741, 0.619, 0.016], ["O", 0.9355, 0.7098, 0.1302], ["O", 0.8426, 0.1061, 0.5258], ["Al", 0.8972, 0.4838, 0.9241], ["Si", 0.12, 0.5849, 0.9036], ["O", 0.1038, 0.2043, 0.1173], ["Si", 0.1847, 0.3037, 0.6126], ["Si", 0.2077, 0.7444, 0.7189], ["O", 0.4215, 0.4702, 0.2997], ["O", 0.9354, 0.7283, 0.6081], ["O", 0.7056, 0.7147, 0.7969], ["O", 0.1525, 0.4257, 0.1105], ["O", 0.2794, 0.8971, 0.2116], ["O", 0.4782, 0.672, 0.24], ["O", 0.4657, 0.8807, 0.2868], ["O", 0.5125, 0.2355, 0.6179], ["Si", 0.4875, 0.3776, 0.3524], ["Si", 0.8447, 0.2123, 0.6073], ["O", 0.2784, 0.153, 0.3496], ["O", 0.1537, 0.7064, 0.2038], ["O", 0.7532, 0.0667, 0.335], ["O", 0.31, 0.7923, 0.7765], ["O", 0.9045, 0.1355, 0.1868], ["Si", 0.5426, 0.9203, 0.9773], ["O", 0.8212, 0.4144, 0.3742], ["Si", 0.9943, 0.8428, 0.6562], ["Al", 0.8936, 0.8945, 0.8892], ["O", 0.1629, 0.6381, 0.791], ["Si", 0.0136, 0.2027, 0.2167], ["O", 0.9806, 0.3328, 0.2298], ["Si", 0.8864, 0.6655, 0.5039], ["O", 0.4417, 0.9125, 0.0691], ["O", 0.0641, 0.8641, 0.2831], ["O", 0.1751, 0.4289, 0.5715], ["O", 0.8255, 0.7535, 0.9519], ["Si", 0.1786, 0.5713, 0.1402], ["O", 0.5077, 0.8597, 0.8689], ["O", 0.7399, 0.2591, 0.2494], ["Si", 0.367, 0.186, 0.2534], ["O", 0.0023, 0.8412, 0.9555], ["O", 0.9184, 0.1967, 0.712], ["O", 0.7818, 0.5491, 0.9185], ["O", 0.435, 0.4274, 0.6884], ["Si", 0.708, 0.0071, 0.0155], ["O", 0.0234, 0.255, 0.9033], ["O", 0.7764, 0.7033, 0.4599], ["Al", 0.5244, 0.5155, 0.7437], ["O", 0.4688, 0.2579, 0.2995], ["O", 0.0269, 0.4594, 0.4268], ["Si", 0.6283, 0.2045, 0.5682], ["O", 0.2361, 0.2904, 0.9397], ["O", 0.4177, 0.0723, 0.209], ["O", 0.192, 0.7904, 0.4005], ["Si", 0.4201, 0.5564, 0.2032], ["O", 0.6142, 0.4157, 0.3295], ["O", 0.8743, 0.5398, 0.5357], ["Si", 0.7126, 0.3407, 0.3514], ["O", 0.7161, 0.0816, 0.125], ["O", 0.65, 0.8838, 0.0398]]}, "run_times": ["r²SCAN and HSE06 on the channel's crystal in our DFT code (8 atoms): 8 s on 16 vCPUs (Intel Xeon).", "melt, quench and vibrations of the glass with PET-MAD, 6 runs (116 atoms): 2,184 to 2,346 s each on 4 vCPUs (AMD EPYC).", "r²SCAN relaxation of the glass in our DFT code, 6 runs (116 atoms): 107 to 225 s each on 16 vCPUs (AMD EPYC, Intel Xeon).", "levels of the glass in our DFT code, once with HSE06 and twice with dielectric-dependent PBE0, 6 runs (116 atoms): 189 to 423 s each on 16 vCPUs (AMD EPYC).", "melt and quench of the insulator on the channel with PET-MAD, 10 runs (296 atoms): 712 to 4,034 s each on 16 vCPUs (AMD EPYC, Intel Xeon).", "r²SCAN relaxation of the stack in our DFT code, 10 runs (392 atoms): 170 to 347 s each on 16 vCPUs (AMD EPYC, Intel Xeon)."]}